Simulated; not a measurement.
{"formula": "BaMg2Hf2O7", "space_group": "I4/mmm", "property": "Bader charges", "method": {"name": "r²SCAN, with Bader's analysis of the density", "program": "our DFT code", "known_error": "In our tests on over 100 crystals, our DFT code's and VASP's mean charges of an element differed by 0.01 e in the median, and by about 0.3 e at most, in perchlorates, where our DFT code's match a calculation with all the electrons."}, "notes": ["Sites are numbered by element in the order of the structure's list, and are given only where an element's atoms differ by 0.05 e or more.", "A Bader charge is not an oxidation state: in a salt it's usually smaller, and in an alloy it also counts how the atoms share the space.", "Our own script averages the atoms' charges, and gives any maximum of the density on a bond between two like atoms of a non-metal or metalloid to those atoms.", "The values leave out spin–orbit coupling.", "The remaining notes are on the crystal's structure and ground state.", "The gap in r²SCAN is typically 20 to 30% too narrow, by our tests."], "structure": {"cell": {"a": 4.163, "c": 17.52}, "sites": [["Ba", "2a", 0, 0, 0], ["Mg", "4d", 0, 0.5, 0.25], ["Hf", "4e", 0, 0, 0.3823], ["O", "2b", 0, 0, 0.5], ["O", "4e", 0, 0, 0.2631], ["O", "8g", 0, 0.5, 0.1223]], "relaxed_in": "r²SCAN", "starting_structure": "a calculated one from the Alexandria database"}, "values": {"mean_charges_e": {"Ba": 1.58, "Mg": 1.75, "Hf": 2.68, "O": -1.49}, "charges_of_unlike_sites_e": {"O1": -1.42, "O2": -1.62, "O3": -1.44}, "mean_basin_volumes_Å3": {"Ba": 22.5, "Mg": 4.7, "Hf": 9.7, "O": 14.4}}, "ground_state": {"method": "r²SCAN", "program": "our DFT code", "energy_above_hull_meV_per_atom": 54, "magnetic_order": "none"}, "run_times": {"this_property": ["Our DFT code, r²SCAN single point with Bader charges (12 atoms, 243 k-points): 11 s on 4 vCPUs (AMD EPYC)."]}}